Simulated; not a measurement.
{"formula": "Na5CaH7", "space_group": "Cmcm", "property": "electric field gradients and quadrupole couplings", "method": {"name": "r²SCAN", "program": "dft", "known_error": "In our tests on 74 crystals, 83 quadrupole couplings of various elements lay typically 10% from the measured ones, and within 25% four times in five, though small ones can be far off."}, "notes": ["The gradients are for atoms at rest. Vzz is the tensor's principal value of largest size. A coupling is the size of eQVzz/h, for the isotope's tabulated quadrupole moment Q (Stone, IAEA, INDC(NDS)-0833, 2021). A site's number counts its element's sites in the structure's order.", "Our tests had no ²H.", "The remaining notes are on the crystal's structure and ground state.", "The gap in r²SCAN is typically 20 to 30% too narrow, by our tests."], "caution": "Some of these results are doubtful; see the notes after them.", "values": {"sites": {"Na1": {"Vzz_1e21_V_per_m2": 0.55, "asymmetry": 0.04, "Vzz_axis": "towards a neighbouring H", "isotope": "23Na", "quadrupole_coupling_size_MHz": 1.39, "highest_NQR_line_MHz": 0.697}, "Na2": {"Vzz_1e21_V_per_m2": -0.47, "asymmetry": 0.06, "Vzz_axis": "at 18° to the line to its nearest atom, an H", "isotope": "23Na", "quadrupole_coupling_size_MHz": 1.18, "highest_NQR_line_MHz": 0.589}, "Na3": {"Vzz_1e21_V_per_m2": -0.6, "asymmetry": 0.27, "Vzz_axis": "at 19° to the line to its nearest atom, an H", "isotope": "23Na", "quadrupole_coupling_size_MHz": 1.51, "highest_NQR_line_MHz": 0.766}, "Ca": {"Vzz_1e21_V_per_m2": -2.52, "asymmetry": 0.37, "isotope": "43Ca", "quadrupole_coupling_size_MHz": 2.48, "highest_NQR_line_MHz": 0.525}, "H1": {"Vzz_1e21_V_per_m2": -0.097, "asymmetry": 0.06, "isotope": "2H", "quadrupole_coupling_size_MHz": 0.0067, "highest_NQR_line_MHz": 0.0051}, "H2": {"Vzz_1e21_V_per_m2": -0.062, "asymmetry": 0.01, "isotope": "2H", "quadrupole_coupling_size_MHz": 0.0043, "highest_NQR_line_MHz": 0.0032}, "H3": {"Vzz_1e21_V_per_m2": -0.111, "asymmetry": 0.24, "isotope": "2H", "quadrupole_coupling_size_MHz": 0.0077, "highest_NQR_line_MHz": 0.0062}, "H4": {"Vzz_1e21_V_per_m2": -0.005, "asymmetry": 0.83, "isotope": "2H", "quadrupole_coupling_size_MHz": 0.0004, "highest_NQR_line_MHz": 0.0004}}}, "structure": {"cell": {"a": 3.343, "b": 11.118, "c": 19.085}, "sites": [["Na", "4a", 0, 0, 0], ["Na", "8f", 0, 0.2753, 0.0759], ["Na", "8f", 0, 0.4569, 0.6515], ["Ca", "4c", 0, 0.8032, 0.25], ["H", "4c", 0, 0.4375, 0.25], ["H", "8f", 0, 0.0942, 0.6189], ["H", "8f", 0, 0.1975, 0.1833], ["H", "8f", 0, 0.3656, 0.5369]], "relaxed_in": "r²SCAN", "starting_structure": "a calculated one from the Alexandria database"}, "ground_state": {"method": "r²SCAN", "program": "dft", "energy_above_hull_meV_per_atom": 31, "magnetic_order": "none"}, "notes_on_the_results": {"notes": ["Where the asymmetry is near 1, Vzz's sign and axis say little."]}, "run_times": {"this_property": ["r²SCAN single point with electric field gradients (26 atoms, 160 k-points): 14 s on 16 vCPUs (Intel Xeon)."]}}